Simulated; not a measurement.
{"formula": "C8H14B2F8N2", "space_group": "P2_1/c", "property": "orbital make-up of the electronic states", "method": {"name": "r²SCAN+rVV10, with Löwdin's projections of the states", "program": "our DFT code", "known_error": "In our tests on 61 crystals, our DFT code and VASP agreed within 0.05 eV on a centre and 1 point on a share nine times in ten, but another choice of orbitals often changes a share by 10 to 60% of itself, and typically moves a centre by 0.1 eV, or by 0.3 for an early metal's d and 0.7 for a metal's p."}, "notes": ["Our DFT code projects the states on free atoms' orbitals, made orthogonal by Löwdin's method, and our own script averages over energy, so counts and shares are approximate.", "A shell's centre is the mean energy of the middle 80% of its filled states, over all its element's atoms, and its marks are the means around their 10% and 90% points. Its count includes its share of the bonds, so a formally empty shell has one too.", "Energies are from the valence-band top, and states are counted down to −12 eV. A shell may have gaps between its marks, so its centre is a mean and needn't be a level. Weight in a distant band can pull a mark far out, and the centre too.", "The shares of the highest filled and the lowest empty state are means over any states that are degenerate with them. Those within 0.3 eV can differ, since a flatter band nearby can outweigh that state.", "The rest of the states lies in shells that aren't named, such as most elements' outer s, or in no orbital, as between the atoms.", "The remaining notes are on the crystal's structure and ground state.", "In a crystal of molecules, the gap in r²SCAN+rVV10 was typically 35 to 45% narrower than by G₀W₀ in our tests."], "caution": "Some of these results are doubtful; see the notes after them.", "structure": {"cell": {"a": 9.204, "b": 5.946, "c": 13.474, "beta": 121.24}, "sites": [["C", "4e", 0.0572, 0.1326, 0.0948], ["C", "4e", 0.0966, 0.5233, 0.4523], ["C", "4e", 0.3044, 0.0996, 0.5078], ["C", "4e", 0.3161, 0.2253, 0.0937], ["H", "4e", 0.1052, 0.2383, 0.1706], ["H", "4e", 0.1751, 0.5368, 0.4146], ["H", "4e", 0.1989, -0.0142, 0.4842], ["H", "4e", 0.2878, 0.1761, 0.429], ["H", "4e", 0.3442, 0.2006, 0.6755], ["H", "4e", 0.4108, 0.0967, 0.111], ["H", "4e", 0.4229, 0.0049, 0.5501], ["B", "4e", 0.2127, 0.6998, 0.2458], ["N", "4e", 0.151, 0.3934, 0.5461], ["F", "4e", 0.129, 0.6242, 0.1302], ["F", "4e", 0.0934, 0.7092, 0.7693], ["F", "4e", 0.2952, 0.5159, 0.3202], ["F", "4e", 0.3316, 0.636, 0.7619]], "relaxed_in": "r²SCAN+rVV10", "starting_structure": "a measured one from the Crystallography Open Database"}, "values": {"filled_shells": {"C 2p": {"electrons_per_atom": 2.9, "centre_eV": -3.44, "lower_mark_eV": -8.2, "upper_mark_eV": -0.6}, "H 1s": {"electrons_per_atom": 0.7, "centre_eV": -3.8, "lower_mark_eV": -9.0, "upper_mark_eV": -0.9}, "B 2p": {"electrons_per_atom": 0.8, "centre_eV": -4.41, "lower_mark_eV": -4.7, "upper_mark_eV": -3.6}, "N 2p": {"electrons_per_atom": 3.1, "centre_eV": -5.74, "lower_mark_eV": -10.9, "upper_mark_eV": -1.7}, "F 2p": {"electrons_per_atom": 5.6, "centre_eV": -2.16, "lower_mark_eV": -5.0, "upper_mark_eV": -0.6}}, "shares_within_0.3_eV_of_the_valence_band_top_percent": {"C 2p": 76, "F 2p": 20, "H 1s": 3, "the rest": 1}, "shares_within_0.3_eV_of_the_conduction_band_bottom_percent": {"C 2p": 48, "N 2p": 46, "H 1s": 2, "F 2p": 1, "the rest": 3}, "shares_of_the_highest_filled_state_percent": {"C 2p": 78, "F 2p": 15, "H 1s": 5, "the rest": 1}, "shares_of_the_lowest_empty_state_percent": {"C 2p": 47, "N 2p": 46, "H 1s": 3, "F 2p": 1, "the rest": 3}}, "ground_state": {"method": "r²SCAN+rVV10", "program": "our DFT code", "energy_above_hull_meV_per_atom": 162, "magnetic_order": "none"}, "notes_on_the_results": {"notes": ["What a shell has below the lowest energy that is counted, as in the 2s bands of N, O and F, is left out, so its count can be short. That limit may run through a band here, so the marks and centres of N 2p may depend on it.", "The remaining notes are on the crystal's structure and ground state.", "Its volume ends 7% smaller than in the measured structure from which it began. The calculation leaves out thermal and zero-point expansion."]}, "run_times": {"this_property": ["Our DFT code, r²SCAN+rVV10 single point with density of states (68 atoms, 45 k-points, 300-point k-mesh for the density of states): 2.5 min on 16 vCPUs (Intel Xeon)."]}}